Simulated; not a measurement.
{"formula": "Ba(BF4)F", "space_group": "Pmn2_1", "property": "spontaneous polarisation and its reversal", "method": {"name": "r²SCAN, by the Berry phase along a path from a relaxed non-polar structure, at 0 K", "program": "Our DFT code, with our own scripts for that structure, the path, the branch and the barrier", "known_error": "No measurement tests this route's polarisation, but those of 22 ferroelectric phases were typically 28% from the measured ones in our tests."}, "notes": ["The polarisation by this route is the change from the reference, a non-polar structure halfway to the reversed crystal, on the one branch that the Berry phase follows over 6 points of a path from there to the crystal, which are interpolated and not relaxed. It is the charge that this route carries, and one that moves other atoms, or turns whole molecules, can give another size or the opposite sign.", "The reference was relaxed with its symmetry held, and is given with its own axes, origin and order of sites.", "The shifts of the crystal's sites run from the reference to the crystal, and are measured from the mean of the F atoms.", "The reference is the top of the path. Another route could be easier.", "The ideal field comes from the path's steepest slope of the energy against the polarisation, with the whole crystal turning over at once. Real crystals switch at far lower fields, by moving the walls between domains, if they don't break down first.", "Of four far references that were found, DFT was given only the two that a learned potential, PET-OMat, chose after relaxing each itself. No value here is the potential's.", "References were sought only in the crystal's primitive cell. An antipolar order that needs a larger cell wasn't tried, and could lie far lower, even below the crystal.", "The remaining notes are on the crystal's structure and ground state.", "The gap of a halide in r²SCAN is typically 25 to 35% too narrow, by our tests."], "caution": "Some of these results are doubtful; see the notes after them.", "values": {"spontaneous_polarisation_μC_per_cm2": null, "switching_barrier_upper_bound_meV_per_atom": 196, "polar_well_depth_upper_bound_meV_per_atom": 196, "ideal_switching_field_upper_bound_MV_per_cm": 126, "polarisation_by_this_route_μC_per_cm2": 31.2, "its_components_along_the_axes_μC_per_cm2": {"c": 31.2}, "quanta_between_branches_μC_per_cm2": {"c": 37.8}, "shifts_along_the_polarisation_Å": {"Ba": 0.11, "B": 0.53, "F1": 0.1, "F2": -0.32, "F3": 0.1, "F4": 0.06}, "reference_band_gap_eV": 7.5, "reference_energy_above_the_crystal_meV_per_atom": 196, "reference_structure": {"space_group": "Pmmn", "origin_choice": 2, "cell": {"a": 4.481, "b": 4.76, "c": 9.142}, "sites": [["Ba", "2a", 0.25, 0.25, 0.1608], ["B", "2a", 0.25, 0.25, 0.6385], ["F", "2a", 0.25, 0.25, 0.4951], ["F", "2b", 0.25, 0.75, 0.3174], ["F", "2b", 0.25, 0.75, 0.9967], ["F", "4e", 0.25, 0.009, 0.7129]]}}, "structure": {"cell": {"a": 4.984, "b": 8.501, "c": 4.483}, "sites": [["Ba", "2a", 0, 0.1609, 0], ["B", "2a", 0, 0.6393, 0.095], ["F", "2a", 0, 0.4857, -0.0013], ["F", "2a", 0, 0.6511, 0.4054], ["F", "2a", 0, 0.9826, 0.4974], ["F", "4b", 0.2286, 0.7204, 0.9887]], "relaxed_in": "r²SCAN", "starting_structure": "a calculated one, made by putting other elements into a structure from the Materials Project or the Crystallography Open Database and relaxing it with the learned potential PET-OMat"}, "ground_state": {"method": "r²SCAN", "program": "our DFT code", "energy_above_hull_meV_per_atom": 0, "magnetic_order": "none"}, "notes_on_the_results": {"notes": ["The polarisation is given as this route's and not as the crystal's, since the route breaks covalent bonds of B and F, and so doesn't show that a field could reverse the crystal.", "The path has a gap at every point that was calculated.", "The search went on to far references, which take a large shear, or a shift of over 1.2 Å for some atom or 0.56 Å as a root mean square. Their paths' values are printed only for comparison, since a real crystal may well not switch by so long a route.", "A far one, in space group P2_12_12, lies 205 meV per atom above the crystal. Its unrelaxed path's barrier is 235 meV per atom, and it carries 44.4 μC/cm².", "The remaining notes are on the crystal's structure and ground state.", "An estimate puts this formula's other structure higher. It rests on a stored DFT result in VASP's r²SCAN, shifted by a fit to the scale of our DFT code's r²SCAN. Only the shift depends on a structure that a learned potential relaxed."]}, "run_times": {"this_property": ["Our DFT code, r²SCAN relaxation, 4 runs (14 atoms, 48 k-points): from 10 s (2 steps) to 31 s (12 steps) on 4 vCPUs (AMD EPYC), summing to 73 s.", "Our DFT code, r²SCAN relaxation, 2 runs (14 atoms, 48 k-points): 7 s (2 steps) and 16 s (15 steps) on 16 vCPUs (AMD EPYC).", "Our DFT code, r²SCAN single point, 2 runs (14 atoms): 18 s (196 k-points) and 28 s (224 k-points) on 4 vCPUs (AMD EPYC).", "Our DFT code, r²SCAN single point (14 atoms, 216 k-points): 17 s on 16 vCPUs (AMD EPYC).", "Our DFT code, r²SCAN single point with band energies, 2 runs (14 atoms, 48 k-points): 9 s (bands at 84 k-points) and 14 s (bands at 87 k-points) on 16 vCPUs (AMD EPYC).", "Our DFT code, r²SCAN single point with band energies, 2 runs (14 atoms, 48 k-points): 11 s (bands at 16 k-points) and 18 s (bands at 19 k-points) on 4 vCPUs (AMD EPYC).", "Our DFT code, r²SCAN single point with Berry-phase polarisation, 17 runs (14 atoms): from 30 s (108 k-points) to 53 s (144 k-points) on 4 vCPUs (AMD EPYC), summing to 13 min.", "The learned potential PET-OMat, screening of polarisation-switching paths (14 atoms, 4 paths): 20 s on 4 vCPUs (Intel Xeon).", "Together these used 79 vCPU-minutes."]}}